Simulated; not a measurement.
{"formula": "Rb4La3CeO8", "space_group": "R-3m", "property": "relaxed structure and formation energy", "method": {"name": "r²SCAN+U (U = 1 eV on Ce)", "program": "dft", "known_error": "On oxides and halides of Ce and uranium in our tests, it missed measured formation enthalpies by 0.04 eV per atom on average."}, "notes": ["A learned potential took the relaxation's first steps, and DFT finished it. No distortion of lower symmetry was looked for, except any that an order of spins or orbitals brings, so the crystal may be unstable against one.", "The hull is built from a list of measured and predicted phases of these elements, in the same method. Most of those were relaxed by a learned potential and then loosely by DFT, which in a few left the potential's cell as it was.", "The energies of the metals with a U, and of O₂, F₂ and Cl₂, each have a shift that is fitted to measured formation enthalpies.", "A label such as Rb1 counts that element's sites, in the structure's order.", "The formation energy is relative to bcc Rb, double hcp La, Ce's fitted energy and O₂'s fitted energy.", "Our list of phases has no other structure of this formula, so none was compared.", "The electrons with a U may settle in several states, and this is the lowest that a search found in this cell. The moment on Ce is the spin alone, without the orbital moment, which opposes the spin and is usually larger.", "In our tests on UO₂, CeO₂ and CeF₃, the gap in r²SCAN+U was about 1 to 3 eV too narrow (against the measured gaps in Chen and Kaltsoyannis, J. Phys. Chem. C 126, 11426, 2022; Lukens et al., Chemical Science, 2023; and Itoh et al., Journal of Luminescence, 2009).", "r²SCAN+U can choose the wrong magnetic order, or give one to a crystal that really has none."], "caution": "Some of these results are doubtful; see the notes after them.", "structure": {"cell": {"a": 7.449, "c": 19.599}, "sites": [["Rb", "3a", 0, 0, 0], ["Rb", "9e", 0.5, 0, 0], ["La", "9d", 0.5, 0, 0.5], ["Ce", "3b", 0, 0, 0.5], ["O", "6c", 0, 0, 0.2274], ["O", "18h", 0.1652, 0.8348, 0.5607]], "relaxed_in": "r²SCAN+U (U = 1 eV on Ce)", "before_relaxation": {"source": "a calculated one from the Alexandria database", "space_group": "R-3m", "cell": {"a": 7.474, "c": 19.78}, "sites": [["Rb", "3a", 0, 0, 0], ["Rb", "9e", 0.5, 0, 0], ["La", "9d", 0.5, 0, 0.5], ["Ce", "3b", 0, 0, 0.5], ["O", "6c", 0, 0, 0.2264], ["O", "18h", 0.1639, 0.8361, 0.5598]]}}, "values": {"formation_energy_eV_per_atom": -2.91, "energy_above_hull_meV_per_atom": 0, "band_gap_eV": 1.04, "density_g_per_cm3": 5.43, "volume_Å3_per_atom": 19.62, "magnetic_order": "ferromagnetic", "kind_of_order_is_decided_in_this_method": false, "net_moment_μB_per_formula_unit": 1.0, "dimensions_of_bonding": 3, "is_polar": false, "nearest_neighbours_Å": {"Ce–O": 2.44, "La–O": 2.46, "Rb–O": 2.98}, "neighbours": {"Rb1": "6 O at 3.00 Å [RbO₆ octahedron, angles 77 to 103°]", "Rb2": "6 O (4 at 2.98 and 2 at 2.99 Å) [RbO₆ octahedron, angles 76 to 104°]", "La": "6 O (2 at 2.46 and 4 at 2.47 Å) [LaO₆ octahedron, angles 81 to 99°]", "Ce": "6 O at 2.44 Å [CeO₆ octahedron, angles 82 to 98°]", "O1": "3 La at 2.46 Å and 3 Rb at 2.99 Å", "O2": "1 Ce at 2.44 Å, 2 La at 2.47 Å and 3 Rb (2 at 2.98 and 1 at 3.00 Å)"}, "shortest_distances_of_other_pairs_Å": {"Rb–Rb": 3.72, "La–La": 3.72, "La–Ce": 3.72, "Rb–La": 3.91, "Rb–Ce": 3.91}, "lowest_mixture_of_other_formulas": [{"formula": "RbLaO2", "space_group": "R-3m", "share_of_atoms": 0.75, "formation_energy_eV_per_atom": -2.901, "structure_is_from": "the Materials Project"}, {"formula": "RbCeO2", "space_group": "R-3m", "share_of_atoms": 0.25, "formation_energy_eV_per_atom": -2.936, "structure_is_by_analogy": true}], "energy_above_that_mixture_meV_per_atom": 0}, "notes_on_the_results": {"notes": ["Through its 6 O, La shares edges with 4 La and 2 Ce. Through its 6 O, Ce shares edges with 6 La. That count leaves out Rb.", "The magnetic order is undecided, since the lowest states are too close to rank with confidence. The spins lie 7.4 Å or more apart and hardly couple, so they would be paramagnetic at all but the lowest temperatures.", "Occupations of the f shells' natural orbitals, out of 1 for each spin, with U = 1 eV on Ce: Ce, majority 0.98, 0.05, 0.03 × 2, 0.01 × 3 and minority 0.03, 0.02 × 2, 0.01 × 3, 0.00.", "Whether the band gap is direct is left open, since the calculated cell is nearly 4 copies of a smaller one, whose bands it folds together."]}, "run_times": {"relaxation_and_ground_state": ["The learned potential PET-MAD, first guess at the structure, which DFT may not use (16 atoms): 12 s on 4 vCPUs (Intel Xeon).", "r²SCAN+U single point, 8 runs (16 atoms): from 11 s (3×3×3 k-mesh, light settings) to 40 s (3×3×3 k-mesh, spin-polarised) on 4 vCPUs (Intel Xeon), summing to 3.2 min.", "r²SCAN+U single point, 6 runs (spin-polarised): from 11 s (16 atoms, 5×5×5 k-mesh) to 77 s (32 atoms, 64 k-points) on 16 vCPUs, summing to 3.5 min.", "r²SCAN+U search for the lowest filling of the orbitals, 2 runs (16 atoms, 2×2×2 k-mesh, spin-polarised, light settings): 14 to 22 s each on 4 vCPUs (Intel Xeon).", "r²SCAN+U relaxation (16 atoms, 4×4×4 k-mesh, spin-polarised, 6 steps): 85 s on 16 vCPUs (Intel Xeon).", "r²SCAN+U single point with band energies, 2 runs (16 atoms, 128 k-points, spin-polarised): 21 s (bands at 3 k-points) and 25 s (bands at 32 k-points) on 16 vCPUs (Intel Xeon).", "Together these used 1.8 vCPU-hours."]}}